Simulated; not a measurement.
{"formula": "Y5ScIr6", "space_group": "Cmmm", "property": "optical response and colour of a metal", "method": {"name": "r²SCAN", "program": "dft", "known_error": "In our tests on 21 metals, its reflectance near 633 nm missed the measured one by 4 percentage points in the median, but by 19 to 28 in copper, TiN and AuAl₂, and in an earlier test by 38 in VN."}, "notes": ["The spectrum is that of independent particles, without local fields or spin–orbit coupling. The free electrons' damping isn't calculated, but taken as 0.1 eV. The transitions between bands are smeared by 0.1 eV, and their lifetimes, which would smooth peaks and dips, are left out.", "A reflectance is a flat surface's at normal incidence, and the colour is that of its mirror reflection in daylight. They and ε are means over polarisations. The film is free-standing and has that mean ε, and the sunlight is AM1.5G. The sphere is far smaller than the wavelength, and a value for a range is a mean over photon energy. The dip is the lowest clear local minimum from 390 to 750 nm, and its place is only rough.", "The lowest plasmon is taken as the first energy at which ε₁ rises through zero with an ε₂ under 2, or under 5 if that zero is sharp. The strongest peak of energy loss can lie far higher. Over 8 eV ε₁ often grazes zero, so the plasmon can be many eV wide, and another zero could have counted. Its energy hasn't been tested against measurement."], "values": {"unscreened_plasma_energy_of_free_electrons_eV": 5.16, "least_unscreened_plasma_energy_over_polarisations_eV": 4.55, "polarisation_of_plasmon_and_onset": "along c", "lowest_plasmon_eV": 11.19, "interband_onset_eV": null, "reflectance_percent": {"450 nm": 31, "550 nm": 53, "633 nm": 67, "650 nm": 67}, "permittivity_at_633_nm": {"ε1": -9.5, "ε2": 10}, "dip_in_reflectance": {"wavelength_nm": 430, "reflectance_percent": 30}, "interband_ε2": {"0.5 eV": 92, "0.75 eV": 71, "1 eV": 41, "1.25 eV": 26, "1.5 eV": 18, "2 eV": 9.4, "3 eV": 7.5, "5 eV": 12}, "plasmonic_quality_−ε1/ε2_at_633_nm": 0.91, "colour_CIELAB": {"L*": 78, "a*": 6, "b*": 26, "C*": 27}, "sunlight_absorbed_by_an_opaque_piece_percent": 36, "daylight_through_a_10_nm_film_percent": 47, "width_of_hyperbolic_range_eV": 0.0, "absorption_of_a_small_sphere_in_water_um2_per_um3": {"400 to 700 nm": 25, "700 to 1350 nm": 4.3}, "mean_interband_ε2_from_800_to_2500_nm": 47}, "structure": {"cell": {"a": 4.714, "b": 14.157, "c": 6.962}, "sites": [["Y", "2a", 0, 0, 0], ["Y", "4i", 0, 0.3336, 0], ["Y", "4j", 0, 0.3345, 0.5], ["Sc", "2d", 0, 0, 0.5], ["Ir", "4l", 0, 0.5, 0.2603], ["Ir", "8n", 0, 0.1631, 0.2553]], "relaxed_in": "r²SCAN", "starting_structure": "a calculated one from the Alexandria database"}, "ground_state": {"method": "r²SCAN", "program": "dft", "energy_above_hull_meV_per_atom": 24, "magnetic_order": "none"}, "notes_on_the_results": {"notes": ["The free electrons' plasma energy is 5.16 eV (4.6 along a, 4.5 along b and 6.2 along c). The plasmon is given for light polarised along c, where the crystal conducts best. That polarisation's ε₁ first rises through zero at 2.53 eV, but with an ε₂ of 4.8 that is too damped to count as a plasmon. With such a loss a zero counts only if its width is under a fifth of its energy, and this one's width is 0.55 eV. The lowest zero that is sharp, or has little loss, is the plasmon at 11.19 eV.", "Up to 8 eV, the mean ε₂ of the transitions between bands has a local peak of 16 at 4.6 eV. For light polarised along c, the ε₂ of the transitions between bands is already over 1 at 0.3 eV, the lowest energy that is looked at, so no onset is given. A clear window, in which it stays under 1 just above the plasmon, is looked for only where the plasmon lies under 5 eV.", "At 633 nm, depending on the polarisation, it reflects 65% along a, 65% along b and 69% along c, a contrast of 4 points.", "Between 0.5 and 5 eV, a small sphere of it in water absorbs with its most prominent peak at 2.36 eV, where its cross-section for each volume is 39 μm² per μm³ and ε is −3.0 + 5.3i for the polarisation that absorbs most. The sphere's plasmon needs ε₁ near −3.5 and a small ε₂.", "From 4.66 eV to 4.80 eV, ε₁ is negative for one polarisation and positive for another. But to count as hyperbolic it has to be larger in size than ε₂ in both, and no such range is 0.05 eV wide. Within that stretch it comes nearest at 4.72 eV, where ε is −1.5 + 16i along a, −1.7 + 16i along b and 1.3 + 15i along c.", "The remaining notes are on the crystal's structure and ground state.", "The crystal's relaxation began in space group P2/m with 12 atoms in the primitive cell, and ended within 0.03 Å of the higher symmetry of space group Cmmm."]}, "run_times": {"this_property": ["r²SCAN single point with independent-particle optics (12 atoms, 270 k-points, 135-point k-mesh for the optics, 215 bands, k·p interpolation between the k-points): 97 s on 16 vCPUs (Intel Xeon)."]}}